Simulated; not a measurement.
{"step": "CH3CH2C(O)CHCCHC* → CH3CHC(O)CHCCHC* + H*", "face": "Ru(0001)", "about": "Part of a network of reactions for the thermal atomic layer deposition of Ru on itself. The slab was cut from the crystal at rev-vdW-DF2's lattice (a = 2.711, c = 4.276 Å), and is 6.4 Å thick, with its lowest 50% of atoms held. In rev-vdW-DF2's tests of this slab with Cl, CO and an adatom, a finer k-mesh than the energies' moved an energy of adsorption by up to 0.01 eV (0.5%), a wider cell (where the site was the same) by 0.01 eV (0.6%), and more held layers by 0.07 eV (3.3%), where the percentages are of those energies' mean size.", "method": "Plane-wave PAW DFT in our DFT code. rev-vdW-DF2 made the structures and vibrations, from starts that learned potentials proposed, and r²SCAN+rVV10, optB88-vdW and RPBE are single points on those structures. optB88-vdW is close kin to rev-vdW-DF2, so their agreement shows little, and RPBE has no dispersion, so it binds large fragments too weakly. A star marks what is adsorbed. Each fragment is alone in its cell on a clean face, where a film that grows is crowded and rough. Energies are electronic, with no zero-point energy unless they say so. The slab is Ru64, with its lowest 32 atoms held, in a cell of 1.02 nm² by 25 Å, with a dipole correction. Its k-mesh is 2×2 shifted for structures and 3×3 shifted for energies, which are extrapolated from a Gaussian smearing of 0.2 eV. Each energy had a search for lower electronic states. rev-vdW-DF2's also tested for a magnet, and the other methods have spin only where it found one. Wavenumbers are with the slab held still, so by the reduced mass the stretch of a bond to one of its atoms is too low, by up to about half where that atom is much the lighter. Reactants and products are each at their lowest found, and apart, from runs that aren't among those timed here. Atoms count as bonded within 1.22 times the sum of their covalent radii plus 0.1 Å, and hollows of different stacking aren't told apart.", "search": "The learned potential PET-MAD began 18 scans and 40 guesses with the bonds half made, and refined the lowest, which it also tried at 24 other places. Another learned potential climbed from 32 copies of the lowest tops. DFT tried 2 of the lowest paths, and a lower one may exist. Moves between sites and conformers are taken to be faster than the step. One calculator jumped between all these structures, which is the likely cause of any warning on its trajectory's energy.", "known_errors": ["Against 15 barriers of small molecules on Ru, Rh, Ir and NiAl, derived from measurements (three are those of functionals that match molecular beams, one of them RPBE), the mean absolute error was 0.41 eV (46% of the mean size) in rev-vdW-DF2, 0.50 (55%) in r²SCAN+rVV10, 0.35 (39%) in optB88-vdW and 0.16 (18%) in RPBE. On average rev-vdW-DF2 put the 7 from the gas 0.56 eV (77%) too low, the 5 splittings on the surface 0.29 eV (31%) too low and the 3 recombinations 0.28 eV (22%) too high. In rev-vdW-DF2, 29 differences between them of over 0.2 eV (0.87 on average) were 58% off, and 86% had the right sign. So rev-vdW-DF2 missed our pass mark (0.2 eV and 25%, with differences under 50% off and 85% right in sign). RPBE met it. Trends between faces are barely tested. No measured case had a halogen, a precursor or a large ligand, or was on Mo or a silicide.", "A random 162 steps were searched again on PET-MAD alone, about three times as hard and from another seed. In rev-vdW-DF2 its top was over 0.1 eV lower (about 14% of a typical barrier) in 24, and that much higher in 11. Only 10 of the lower ones were converged saddles that lead to the products, and those were at most 0.5 eV lower.", "As a test of the program alone, VASP made r²SCAN+rVV10 single points on the same structures for 1099 steps of smaller fragments without spin. Its barriers differed from our DFT code's by a mean 0.004 eV (0.6% of their mean size), and by at most 0.03."], "outcome": "The top is a saddle that was converged on DFT's forces, with a negative curvature along its mode. DFT relaxations from its two sides gave the structures before and after it. Those could stop at 0.05 eV/Å, so either may be a shelf and no true minimum.", "top_above_the_reactants_eV": {"rev-vdW-DF2": 0.37, "r²SCAN+rVV10": 0.37, "optB88-vdW": 0.48, "RPBE": 0.53, "range": "0.16 eV, 37% of their mean size (0.11 eV without RPBE)"}, "reaction_energy_eV": {"rev-vdW-DF2": -0.27, "r²SCAN+rVV10": -0.32, "optB88-vdW": -0.16, "RPBE": 0.02, "range": "0.34 eV, 177% of their mean size (0.16 eV without RPBE)", "signs": "too near zero to tell"}, "rates": {"about": "By transition-state theory, at kT/h over the highest in free energy of the top and the two sides, with no tunnelling, diffusion or count of equivalent paths. Where two fragments meet, a constant is per site, and is to be multiplied by both coverages. The adsorbate's atoms vibrate harmonically on a rigid slab, with imaginary modes and those under 50 cm⁻¹ raised to that, which understates the entropy of what is loosely bound.", "°C": [200, 300, 400], "forward": {"rev-vdW-DF2_zero_point_change_to_the_top_eV": -0.15, "rev-vdW-DF2_prefactor_over_the_top_at_300_°C_per_s": "4.6e+12", "log10_rate_constant_per_s": {"rev-vdW-DF2": [10.2, 10.7, 11.0], "r²SCAN+rVV10": [10.2, 10.7, 11.1], "optB88-vdW": [9.0, 9.7, 10.2], "RPBE": [8.6, 9.3, 9.9], "range": [1.6, 1.4, 1.2], "range_without_RPBE": [1.2, 1.0, 0.9]}}, "backward": {"rev-vdW-DF2_zero_point_change_to_the_top_eV": 0.0, "rev-vdW-DF2_prefactor_over_the_top_at_300_°C_per_s": "3.3e+13", "log10_rate_constant_per_s": {"rev-vdW-DF2": [6.6, 7.9, 8.8], "r²SCAN+rVV10": [6.0, 7.4, 8.4], "optB88-vdW": [6.6, 7.9, 8.8], "RPBE": [8.1, 9.1, 9.8], "range": [2.1, 1.7, 1.4], "range_without_RPBE": [0.6, 0.5, 0.4]}}}, "in_rev-vdW-DF2": {"apart": {"CH3CH2C(O)CHCCHC*": "C to 3 Ru; C to 1 Ru (×2); C to 2 Ru; O to 1 Ru", "CH3CHC(O)CHCCHC*": "C to 3 Ru (×2); C to 1 Ru (×4); O to 1 Ru", "H*": "H to 3 Ru"}, "along_the_path": {"before": {"eV_against_the_top_on_the_structures_mesh": -0.36, "parting_C9–H11_Å": 1.13, "bonded": "C to 3 Ru; C to 1 Ru (×2); C to 2 Ru; O to 1 Ru"}, "top": {"eV_against_the_top_on_the_structures_mesh": 0.0, "parting_C9–H11_Å": 1.5, "bonded": "C to 3 Ru (×2); C to 1 Ru (×4); O to 1 Ru; H to 1 Ru"}, "after": {"eV_against_the_top_on_the_structures_mesh": -0.68, "parting_C9–H11_Å": 2.47, "bonded": "C to 3 Ru (×2); C to 1 Ru (×4); O to 1 Ru; H to 3 Ru"}}, "at_the_top": {"bonds_to_the_slab_Å": {"C1–Ru(s)": [2.0, 2.05, 2.06], "C2–Ru(s)": [2.18], "C4–Ru(s)": [2.1, 2.33, 2.49], "C5–Ru(s)": [2.18], "C7–Ru(s)": [2.51], "O8–Ru(s)": [2.03], "C9–Ru(s)": [2.37], "H11–Ru(s)": [1.68]}, "own_bonds_Å": {"C1–C2": 1.45, "C2–C4": 1.46, "C4–C5": 1.47, "C5–C7": 1.46, "C7–O8": 1.32, "C7–C9": 1.5, "C9–C12": 1.52}, "bader_charge_e": -1.32, "bader_charges_e": {"C1": -0.5, "C2": -0.09, "C4": -0.25, "C5": -0.13, "C7": 0.62, "O8": -1.05, "C9": -0.09, "C12": 0.04}, "work_function_eV": {"clean": 5.3, "with_it": 4.6}, "d_band_centre_of_the_bonded_atoms_when_clean_eV": -1.46, "largest_move_of_a_slab_atom_Å": 0.13, "wavenumbers_cm-1": "897i 75 115 144 188 212 271 297 325 368 398 406 442 458 481 498 528 607 624 644 791 822 838 946 998 1037 1058 1101 1108 1119 1129 1248 1255 1323 1332 1359 1416 1425 1841 2926 2965 2989 2991 2995 3017", "structure_Å": "C1 0.00 0.00 1.28; C2 1.16 -0.35 2.08; H3 1.09 -1.09 2.89; C4 2.46 0.16 1.68; C5 3.67 -0.53 2.13; H6 3.56 -1.44 2.74; C7 5.01 0.05 2.10; O8 5.19 1.35 2.02; C9 6.21 -0.79 2.44; H10 5.87 -1.74 2.88; H11 7.13 -1.60 1.57; C12 7.25 -0.08 3.29; H13 7.56 0.87 2.83; H14 6.83 0.15 4.28; H15 8.14 -0.71 3.42; Ru(s) -1.44 -0.89 0.12; Ru(s) 1.31 -0.93 -0.02; Ru(s) -0.08 1.59 0.07; Ru(s) 3.98 -0.89 0.01; Ru(s) 2.61 1.50 0.06; Ru(s) 5.33 1.52 0.00; Ru(s) 6.70 -0.88 0.12"}}, "run_times": ["a search for a fragment's poses with the learned potential PET-MAD (79 atoms): 237 s on 16 vCPUs (AMD EPYC).", "a search for a step's saddles with the learned potential PET-MAD (79 atoms): 926 s on 16 vCPUs (AMD EPYC).", "rev-vdW-DF2 search for a saddle and its ends in our DFT code, with the learned potential PET-MAD choosing the steps (79 atoms): 492 s on 16 vCPUs (AMD EPYC).", "rev-vdW-DF2 relaxation of a slab in our DFT code (64 atoms): 29 s on 16 vCPUs (AMD EPYC).", "rev-vdW-DF2 single point on a slab in our DFT code, with a search for lower electronic states, 3 runs (64 to 79 atoms): 18 to 320 s each on 16 vCPUs (AMD EPYC).", "r²SCAN+rVV10 single point on a slab in our DFT code, with a search for lower electronic states, 2 runs (64 to 79 atoms): 115 to 143 s each on 16 vCPUs (AMD EPYC).", "optB88-vdW single point on a slab in our DFT code, with a search for lower electronic states, 2 runs (64 to 79 atoms): 35 to 56 s each on 16 vCPUs (AMD EPYC).", "RPBE single point on a slab in our DFT code, with a search for lower electronic states, 2 runs (64 to 79 atoms): 31 to 44 s each on 16 vCPUs (AMD EPYC).", "searches for saddles and their ends with a learned potential, and not DFT (79 atoms): 15 s on one shared H100.", "rev-vdW-DF2 force constants of an adsorbate by finite differences in our DFT code, 3 runs (79 atoms): 396 to 500 s each on 16 vCPUs (AMD EPYC)."]}